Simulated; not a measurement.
{"formula": "Cu3Al2", "space_group": "R-3m", "property": "orbital make-up of the electronic states", "method": {"name": "r²SCAN, with Löwdin's projections of the states", "program": "our DFT code", "known_error": "In our tests on 61 crystals, our DFT code and VASP agreed within 0.05 eV on a centre and 1 point on a share nine times in ten, but another choice of orbitals often changes a share by 10 to 60% of itself, and typically moves a centre by 0.1 eV, or by 0.3 for an early metal's d and 0.7 for a metal's p."}, "notes": ["Our DFT code projects the states on free atoms' orbitals, made orthogonal by Löwdin's method, and our own script averages over energy, so counts and shares are approximate.", "A shell's centre is the mean energy of the middle 80% of its filled states, over all its element's atoms, and its marks are the means around their 10% and 90% points. Its count includes its share of the bonds, so a formally empty shell has one too.", "Energies are from the Fermi level, and states are counted down to −12 eV, or −17 for Al 3p. A shell may have gaps between its marks, so its centre is a mean and needn't be a level. Weight in a distant band can pull a mark far out, and the centre too.", "Densities of states are of both spins, and are converged to about 5%, except beside narrow peaks and in dips. Those at the Fermi level are averaged over about 0.1 eV, so beside a steep edge they take in its tail.", "The rest of the states lies in shells that aren't named, such as most elements' outer s, or in no orbital, as between the atoms. Most metals' empty p shells aren't projected on, so their neighbours' counts and shares take in part of that weight."], "structure": {"cell": {"a": 4.124, "c": 12.819}, "sites": [["Cu", "3a", 0, 0, 0], ["Cu", "6c", 0, 0, 0.1977], ["Al", "6c", 0, 0, 0.3968]], "relaxed_in": "r²SCAN", "starting_structure": "a calculated one from the Open Quantum Materials Database"}, "values": {"filled_shells": {"Cu 3d": {"electrons_per_atom": 9.7, "centre_eV": -4.05, "lower_mark_eV": -5.3, "upper_mark_eV": -2.9}, "Al 3p": {"electrons_per_atom": 2.7, "centre_eV": -4.54, "lower_mark_eV": -8.6, "upper_mark_eV": -1.0}}, "states_at_the_fermi_level_per_eV_per_atom": 0.16, "mean_states_per_eV_per_atom_in_ranges_from_the_fermi_level": {"−1.5 to 0 eV": 0.23, "−0.3 to 0 eV": 0.18, "0 to 0.3 eV": 0.16, "0 to 1.5 eV": 0.25}, "shares_at_the_fermi_level_percent": {"Al 3p": 53, "Cu 3d": 18, "the rest": 29}, "states_at_the_fermi_level_per_eV_per_atom_of_its_element": {"Cu 3d": 0.048, "Al 3p": 0.22}}, "ground_state": {"method": "r²SCAN", "program": "our DFT code", "energy_above_hull_meV_per_atom": 39, "magnetic_order": "none"}, "notes_on_the_results": {"notes": ["Within 1.5 eV of the Fermi level the density of states, per eV and atom and averaged over about 0.1 eV, is highest (0.41) at the upper end of that range. Within 1.5 eV of the Fermi level it is lowest (0.13) at +0.50 eV.", "The remaining notes are on the crystal's structure and ground state.", "The crystal's relaxation began in space group C2/m with 5 atoms in the primitive cell, and ended within 0.03 Å of the higher symmetry of space group R-3m."]}, "run_times": {"this_property": ["Our DFT code, r²SCAN single point with density of states (5 atoms, 968 k-points, 6,615-point k-mesh for the density of states): 20 s on 16 vCPUs (AMD EPYC)."]}}